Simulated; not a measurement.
{"formula": "ScPt5Si", "space_group": "P4/mmm", "property": "phonon-limited electrical resistivity", "method": {"name": "Harmonic phonons and their coupling to the electrons by linear response in r²SCAN, without spin–orbit coupling, and then the Boltzmann equation, whose result our own script scales to the converged plasma energy", "program": "dft", "known_error": "In our tests it gave 0.35 to 1.6 times the measured resistivities of 37 compounds, and typically 0.85 times."}, "notes": ["The mesh of phonons stands for a supercell 12 Å wide. The electrons' smearing of 0.4 eV, with which the phonons were calculated, can hide a weak charge-density wave. For the sums over the Fermi surface, the phonons and their coupling were interpolated onto a much denser mesh.", "The resistivity that is given without an axis is the inverse of the conductivity's mean over directions, the mean free path is a mean too, and the plasma energy a root mean square.", "Spin–orbit coupling is left out, which may matter with Pt.", "In our tests on 20 superconductors, λ in r²SCAN was typically 1.5 times the value inferred from experiment."], "values": {"resistivity_300K_microohm_cm": 9.7, "resistivity_by_axis_300K_microohm_cm": {"a": 8.5, "c": 13}, "resistivity_rise_300K_percent_per_K": 0.36, "resistivity_77K_microohm_cm": 1.7, "resistivity_of_8nm_wire_along_best_of_three_axes_300K_microohm_cm": 23, "current_weighted_mean_free_path_300K_nm": 23, "drude_lifetime_300K_fs": 25, "electronic_thermal_conductivity_by_wiedemann_franz_300K_W_per_m_K": 76, "plasma_energy_eV": 4.5, "plasma_energy_by_axis_eV": {"a": 4.8, "c": 3.8}, "root_mean_square_fermi_speed_1e6_m_per_s": 0.62, "states_of_both_spins_at_fermi_level_per_eV_per_atom": 0.31, "electron_phonon_coupling_lambda": 0.17, "transport_electron_phonon_coupling": 0.18, "phonon_energy_below_which_half_of_the_transport_coupling_lies_meV": 13, "phonon_energy_below_which_half_of_the_resistivity_at_77K_lies_meV": 12}, "structure": {"cell": {"a": 3.948, "c": 7.026}, "sites": [["Sc", "1a", 0, 0, 0], ["Pt", "1c", 0.5, 0.5, 0], ["Pt", "4i", 0, 0.5, 0.2919], ["Si", "1d", 0.5, 0.5, 0.5]], "relaxed_in": "r²SCAN", "starting_structure": "a calculated one from the Alexandria database"}, "ground_state": {"method": "r²SCAN", "program": "dft", "energy_above_hull_meV_per_atom": 0, "magnetic_order": "none"}, "notes_on_the_results": {"notes": ["In μΩ cm, the resistivity is 1207 times the transport coupling, λ_tr, over the square of the plasma energy in eV, times 0.96 for how fully 300 K excites the phonons, and times 0.92 for the rest: the current favours the states that scatter least, and the bands change within kT of the Fermi level. The rise with temperature and the value at 77 K are by Ziman's formula, which at 77 K lay 10 to 80% above the full Boltzmann equation in our tests.", "The wire is a square one along a, the best of three directions at right angles, whose walls scatter every electron diffusely. Wires in other directions may differ: in our two tests on cubic metals, they gave up to 7% more in NiAl, and about twice as much in ReO₃.", "The mean free path isn't scaled to the converged plasma energy, and its convergence with the mesh for the Fermi surface wasn't checked. With an eighth of the points on the mesh for the Fermi surface, the resistivity comes out within 1%, and the wire's differs by under 1%. The density of states on the mesh for the Fermi surface is 4% above the converged one, so λ is probably about as much too high. The figure that is given for the states at the Fermi level is the converged one, and not the mesh's. The phonons' own mesh wasn't refined. At q = (0.5, 0, 0), q = (0.5, 0, 0.5), q = (0.5, 0.5, 0) and q = (0.5, 0.5, 0.5) in the reciprocal axes of the cell that is given, where a distortion would double the primitive cell, the phonons are merely interpolated, so an instability there could be missed."]}, "run_times": {"this_property": ["r²SCAN single point, 2 runs (7 atoms): 6 s (96 k-points) and 18 s (810 k-points) on 4 vCPUs (Intel Xeon).", "r²SCAN relaxation (7 atoms, 384 k-points, 3 steps): 13 s on 4 vCPUs (Intel Xeon).", "r²SCAN DFPT electron–phonon coupling with its ground state, Boltzmann resistivity and Eliashberg equations (7 atoms, 486 k-points, 18-point q-mesh, 9,216-point fine k- and q-mesh): 8.2 min on 60 vCPUs (Intel Xeon).", "Together these used 8.2 vCPU-hours."]}}